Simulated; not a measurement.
{"formula": "SrTiO3", "space_group": "P6_3/mmc", "property": "elastic stiffness", "method": {"name": "r²SCAN, from the stresses under small strains with the atoms relaxed, at 0 K", "program": "dft", "known_error": "In our tests of r²SCAN on semiconductors and insulators without moments, the bulk modulus was typically 6% from the measured one (167 crystals), and the shear modulus 4%, mostly too high (57)."}, "notes": ["The remaining notes are on the crystal's structure and ground state.", "The gap in r²SCAN is typically 20 to 30% too narrow, by our tests."], "caution": "Some of these results are doubtful; see the notes after them.", "structure": {"cell": {"a": 5.576, "c": 13.743}, "sites": [["Sr", "2b", 0, 0, 0.25], ["Sr", "4f", "1/3", "2/3", 0.1037], ["Ti", "2a", 0, 0, 0], ["Ti", "4f", "1/3", "2/3", 0.6532], ["O", "6h", 0.5112, 0.0224, 0.25], ["O", "12k", 0.1644, 0.3288, 0.582]], "relaxed_in": "r²SCAN", "starting_structure": "a calculated one from the Materials Project"}, "values": {"bulk_modulus_GPa": null, "shear_modulus_GPa": null, "young_modulus_GPa": null, "poisson_ratio": null, "elastically_stable": null, "elastic_constants_GPa": null, "density_g_per_cm3": 4.94}, "measured": ["Measured on SrTiO3 (Pm-3m): density 5.122 g/cm³ (293 K).", "Measured on SrTiO3 (isometric, Pm-3m): density 5.13 g/cm³ (single crystal).", "Measured on SrTiO3 (Pm-3m): density 5.13 g/cm³ (synthetic)."], "ground_state": {"method": "r²SCAN", "program": "dft", "energy_above_hull_meV_per_atom": 47, "magnetic_order": "none"}, "notes_on_the_results": {"notes": ["A strain of about 1% moves atoms by up to 0.33 Å, and that cell ends about 2 meV per atom below the relaxed crystal. So the crystal is unstable, or only a small barrier keeps it from a lower structure, and there are no reliable elastic constants. Atoms of the site O2, counting that element's sites in the structure's order, move furthest, one of them roughly along [1−1−1], under the strain ε₁ = +0.2%, ε₂ = +0.8%, ε₄ = +0.7%, ε₅ = −1.3%, ε₆ = +0.9% (x along a and y in the plane of a and b).", "A linear fit to the stresses all the same gives, in GPa, C₁₁ = 276, C₁₂ = 93.9, C₁₃ = 92.7, C₃₃ = 324, C₄₄ = 2.2 (atoms relaxed under strains of about 1%, x along a and y in the plane of a and b). Hill's mean of those gives a bulk modulus of 159 GPa and a shear modulus of 32.1 GPa. These numbers may be far off, and don't count as results.", "That fit includes the lower structure's stress, so its numbers aren't this crystal's.", "The remaining notes are on the crystal's structure and ground state.", "The crystal lies 47 meV per atom above another structure of this formula, one from the Materials Project in space group I4/mcm."]}, "run_times": {"this_property": ["r²SCAN relaxation in a fixed cell for the elastic constants, 4 runs (30 atoms, 81 k-points): from 18 s (5 steps) to 60 s (10 steps) on 16 vCPUs (AMD EPYC), summing to 2.6 min."]}}